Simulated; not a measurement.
{"material": "amorphous SiO₂/largely crystalline HfO₂ with an oxide layer of Pr, at 10.9×10¹⁴ cations/cm²", "family": "thinner and thicker dipole layers between amorphous silica and largely crystalline hafnia", "design": {"dopant": "Pr", "codopant": null, "share": 50, "cations": 12}, "added_cations_1e14_per_cm2": {"Pr": 10.88}, "method": "Learned potentials made this structure. NEP89 quenched the two films, and PET-MAD relaxed them, and then, with every mass set to 25 u, melted the middle of the stack at 5000 K, held it at 3200 K for 4.5 ps, cooled it to 1400 K in 9 ps and then to 100 K, and relaxed it. r²SCAN in our DFT code at 500 eV (PAW, Γ point, dipole correction) then relaxed it for up to 12 steps, towards 0.12 eV/Å. Atoms tagged 0 stayed where the potentials put them, and those tagged 2 moved as one body. The undoped stacks' and crystalline oxides' values were calculated beforehand in our DFT code, with the same PAW files. A threshold shift is the vacuum step of a blank, which is the same stack with a layer of HfO₂, less this stack's. The learned potential is poor for open 4f shells, so it melted La in place of Pr, and only the DFT relaxation tells the two apart. There Pr is trivalent, with its 4f electrons held in the core, so their levels are left out of the gap. The blank's layer has as many cations as this one. What HSE06 adds to the blank is taken from a blank with eight. No cell was tested for whether bonds still join the silica to the hafnia.", "check_against_measurements": "At this dose the method failed its check. With La, Al and Y, mean shifts from the blank were 0.37 V off, where predicting no shift gives 0.29, though the three came out in the measured order. From the stack with no layer, which wasn't the check's zero, they were 0.20 V off. The measured values were interpolated or scaled from other doses, and the other elements and quantities are unchecked at this one. No measured shift was compared for Pr.", "limits": "There is no silicon channel, gate metal or fixed charge, and the layer was put at the interface by hand. The potentials have no explicit long-range electrostatics. PET-MAD's energies favour large dipoles more than r²SCAN's do, so it probably exaggerates differences between layers. The slab's free faces can set its gap. The melt's height is fixed by an assumed volume for each oxide, which the added thickness mostly repeats.", "note": "This is one small glass. Its step scatters from glass to glass by 0.6 to 1.2 V, depending on the layer, so only the mean of many is a prediction. A state's shares are as our DFT code divides it among the atoms, and another division would give other shares.", "caution": "Some of these results are doubtful; see the notes after them.", "zero_of_the_shifts": "The blank only adds HfO₂ to HfO₂, which should shift nothing, yet its vacuum step lies 0.41 ± 0.05 V from that of the stack with no layer, for an unknown cause. So the zero of these shifts is unsure by about that much, and those from the blank were mostly more negative than the measured ones.", "threshold_shift_of_all_cells_V": {"mean": -0.858, "standard_error": 0.08, "cells": 127, "mean_from_the_stack_with_no_layer": -0.445}, "r2SCAN": {"vacuum_step_hafnia_less_silica_eV": -0.642, "slab_gap_eV": 4.037, "highest_filled_state_shares": {"O": 0.93, "Si": 0.02, "Hf": 0.0, "Pr": 0.05}, "lowest_empty_state_shares": {"O": 0.59, "Si": 0.08, "Hf": 0.11, "Pr": 0.23}, "threshold_shift_V": -1.213, "largest_force_left_eV_per_angstrom": 1.18, "dopants": {"Pr": {"effective_coordination_number": 5.77, "oxygen_bond_angstrom": 2.445, "share_of_its_oxygens_on_Si": 0.49, "share_of_its_oxygens_on_Hf": 0.53}}, "Si_O_Si_bridges": 39, "oxygens_on_one_Si": 18, "O_O_bonds": 0}, "structure_from_the_learned_potentials": {"cell_angstrom": [10.5, 10.5, 31.0], "elements": "O O Si O O Si O Si Si O O O Si O O O O O O O O O O Si O O O O O Si Si O Si Si O O O O Si O O O O Si Si O Si Si Si O O Si Si O Si O O O Si O O O Si O Si O O Si O O O Si O O Hf O O O Hf O Hf O O O O O O Hf O O Hf O O O O O Hf O Hf O Hf O Hf O Hf Hf O Hf Hf Hf O Hf O O Hf O O Hf O Hf O Hf O O O O O O O O Hf Hf O Hf O O O O Hf O Hf O O O O Pr O O Pr O O Pr O O O O Pr O O Pr Pr Pr O O Pr O Pr Pr Pr O O O Pr O", "tags": "101110010000011110111100011001100101111000100010100000101101001000011010121221211211122112111121122211222212222121212122112212211112111222211212111111111111111111111111111111", "positions_angstrom": [[6.607, 6.726, 10.914], [4.267, 9.809, 8.778], [10.472, 7.325, 15.244], [9.304, 9.338, 21.042], [9.573, 6.144, 14.511], [1.011, 0.326, 6.73], [6.202, 9.382, 6.857], [1.342, 8.95, 13.245], [4.406, 6.244, 7.199], [1.91, 1.123, 5.629], [3.037, 5.492, 7.59], [6.726, 3.792, 5.169], [10.164, 8.204, 6.618], [1.188, 6.58, 9.933], [7.78, 9.001, 11.54], [2.755, 0.757, 10.406], [8.236, 3.249, 11.66], [7.624, 4.59, 7.588], [2.348, 8.781, 10.147], [0.177, 4.667, 11.682], [0.716, 10.137, 19.641], [0.528, 1.586, 17.121], [8.337, 10.475, 7.848], [10.288, 6.881, 9.159], [7.386, 8.302, 8.896], [1.707, 3.885, 9.304], [5.025, 7.722, 12.79], [5.408, 3.419, 7.451], [9.9, 5.67, 8.153], [2.306, 7.332, 10.828], [5.149, 6.524, 11.74], [10.489, 1.35, 7.436], [3.357, 1.663, 6.156], [1.238, 3.75, 10.89], [8.288, 2.269, 6.516], [2.718, 1.438, 12.896], [3.712, 1.747, 15.988], [1.364, 3.869, 15.961], [7.704, 7.867, 10.427], [9.252, 4.658, 5.666], [2.946, 2.609, 7.436], [0.332, 9.541, 6.004], [3.743, 6.582, 10.833], [2.288, 4.052, 7.765], [7.985, 3.82, 6.197], [8.599, 2.178, 9.152], [7.596, 2.492, 10.414], [4.647, 9.438, 7.236], [2.772, 10.058, 9.302], [0.233, 6.815, 5.982], [1.908, 10.267, 7.954], [6.268, 4.406, 8.44], [8.918, 1.454, 7.754], [4.84, 5.424, 5.833], [0.165, 3.093, 16.746], [10.433, 8.205, 8.232], [2.619, 3.951, 11.752], [6.443, 3.636, 9.835], [7.622, 9.087, 7.511], [9.134, 7.047, 10.303], [4.16, 0.255, 6.383], [5.475, 5.844, 8.408], [1.728, 0.995, 11.708], [4.175, 7.852, 6.989], [10.364, 5.351, 6.621], [8.543, 8.26, 6.458], [1.026, 4.237, 6.764], [7.903, 2.385, 15.572], [7.858, 0.844, 15.108], [4.233, 2.712, 5.239], [6.635, 1.326, 10.987], [5.255, 3.833, 5.854], [5.709, 5.372, 19.943], [6.744, 0.726, 25.77], [6.948, 2.501, 21.643], [6.747, 4.225, 25.78], [1.493, 0.724, 25.771], [0.505, 0.768, 22.177], [2.788, 9.466, 25.402], [5.511, 0.936, 22.186], [6.744, 5.886, 21.699], [9.514, 2.474, 24.011], [7.816, 7.336, 20.812], [4.434, 0.206, 18.544], [9.315, 3.14, 15.844], [9.186, 7.726, 25.823], [6.792, 5.972, 23.819], [6.766, 3.727, 18.604], [5.887, 4.777, 17.194], [6.789, 9.476, 23.813], [9.625, 4.192, 19.998], [5.295, 9.795, 15.047], [3.215, 3.848, 18.652], [5.767, 7.681, 22.211], [6.793, 2.482, 23.817], [0.277, 2.448, 20.14], [9.441, 0.742, 20.073], [1.541, 5.97, 23.819], [2.791, 2.47, 25.404], [6.745, 7.727, 25.772], [7.327, 9.22, 21.73], [8.214, 5.076, 18.734], [8.04, 9.472, 25.397], [4.261, 9.468, 24.011], [0.127, 0.724, 24.297], [8.041, 2.472, 25.401], [3.085, 1.91, 20.646], [8.041, 5.973, 25.404], [2.79, 5.968, 25.406], [0.126, 7.723, 24.298], [3.934, 7.72, 25.829], [4.474, 0.333, 20.566], [3.939, 4.218, 25.831], [0.32, 5.908, 19.925], [5.375, 7.72, 24.301], [5.238, 1.609, 13.466], [4.263, 5.97, 24.018], [4.088, 4.139, 20.445], [1.492, 7.72, 25.774], [0.13, 4.223, 24.301], [8.072, 4.328, 21.508], [1.186, 9.492, 21.476], [9.185, 0.72, 25.822], [9.512, 9.474, 24.005], [8.224, 2.541, 19.714], [3.933, 0.715, 25.824], [1.543, 2.48, 23.817], [3.528, 5.268, 14.497], [0.244, 4.251, 22.037], [3.138, 9.455, 21.019], [1.528, 5.886, 21.58], [5.38, 4.222, 24.305], [5.516, 4.161, 22.195], [1.502, 2.548, 21.736], [3.689, 7.15, 17.44], [4.266, 2.472, 24.017], [1.539, 9.471, 23.815], [9.189, 4.221, 25.824], [5.375, 0.72, 24.299], [0.694, 7.659, 22.116], [3.84, 0.566, 14.472], [1.496, 4.222, 25.779], [6.117, 9.599, 20.23], [9.513, 5.973, 24.015], [7.249, 3.443, 14.518], [7.955, 5.102, 12.83], [0.007, 4.04, 18.067], [1.76, 7.578, 12.38], [6.541, 10.356, 17.283], [9.794, 7.609, 16.691], [7.036, 2.373, 17.008], [4.599, 2.821, 11.575], [6.334, 6.115, 14.78], [0.762, 2.166, 11.174], [5.622, 2.656, 20.004], [8.506, 10.33, 18.59], [7.712, 6.176, 16.436], [8.046, 0.813, 21.651], [3.087, 6.11, 20.289], [1.937, 5.646, 17.763], [9.154, 8.079, 19.016], [2.521, 1.611, 18.114], [1.481, 6.774, 15.446], [2.611, 9.378, 14.16], [4.908, 7.568, 19.226], [5.428, 4.975, 12.242], [4.223, 7.447, 14.979], [1.416, 4.913, 13.796], [5.035, 3.864, 15.263], [6.895, 8.026, 17.758], [0.943, 10.152, 12.202], [0.061, 8.594, 14.181], [6.967, 10.475, 13.044], [2.738, 4.185, 21.912]]}, "structure_after_r2SCAN": {"cell_angstrom": [10.5, 10.5, 31.0], "elements": "O O Si O O Si O Si Si O O O Si O O O O O O O O O O Si O O O O O Si Si O Si Si O O O O Si O O O O Si Si O Si Si Si O O Si Si O Si O O O Si O O O Si O Si O O Si O O O Si O O Hf O O O Hf O Hf O O O O O O Hf O O Hf O O O O O Hf O Hf O Hf O Hf O Hf Hf O Hf Hf Hf O Hf O O Hf O O Hf O Hf O Hf O O O O O O O O Hf Hf O Hf O O O O Hf O Hf O O O O Pr O O Pr O O Pr O O O O Pr O O Pr Pr Pr O O Pr O Pr Pr Pr O O O Pr O", "tags": "101110010000011110111100011001100101111000100010100000101101001000011010121221211211122112111121122211222212222121212122112212211112111222211212111111111111111111111111111111", "positions_angstrom": [[6.672, 6.641, 10.871], [4.267, 9.809, 8.778], [10.56, 7.436, 14.904], [10.087, 9.663, 20.304], [9.722, 6.24, 14.127], [1.011, 0.326, 6.73], [6.202, 9.382, 6.857], [1.602, 8.995, 13.065], [4.406, 6.244, 7.199], [1.91, 1.123, 5.629], [3.037, 5.492, 7.59], [6.726, 3.792, 5.169], [10.164, 8.204, 6.618], [1.193, 6.558, 9.902], [7.737, 9.029, 11.479], [2.79, 0.834, 10.283], [8.093, 2.742, 11.79], [7.624, 4.59, 7.588], [2.385, 8.756, 10.084], [-0.022, 4.63, 11.562], [1.542, 10.621, 19.049], [0.66, 1.748, 17.094], [8.337, 10.475, 7.848], [10.288, 6.881, 9.159], [7.386, 8.302, 8.896], [1.712, 3.882, 9.29], [4.838, 7.762, 12.422], [5.408, 3.419, 7.451], [9.9, 5.67, 8.153], [2.39, 7.288, 10.721], [5.134, 6.469, 11.571], [10.489, 1.35, 7.436], [3.357, 1.663, 6.156], [1.155, 3.787, 10.854], [8.288, 2.269, 6.516], [2.827, 1.559, 12.721], [4.157, 1.859, 15.662], [1.909, 3.642, 15.705], [7.699, 7.869, 10.421], [9.252, 4.658, 5.666], [2.946, 2.609, 7.436], [0.332, 9.541, 6.004], [3.775, 6.458, 10.555], [2.288, 4.052, 7.765], [7.985, 3.82, 6.197], [8.599, 2.178, 9.152], [7.49, 2.41, 10.323], [4.647, 9.438, 7.236], [2.779, 10.057, 9.282], [0.233, 6.815, 5.982], [1.908, 10.267, 7.954], [6.268, 4.406, 8.44], [8.918, 1.454, 7.754], [4.84, 5.424, 5.833], [0.542, 3.177, 16.417], [10.433, 8.205, 8.232], [2.494, 4.09, 11.733], [6.537, 3.776, 9.875], [7.622, 9.087, 7.511], [9.139, 7.05, 10.305], [4.16, 0.255, 6.383], [5.475, 5.844, 8.408], [1.79, 1.062, 11.6], [4.175, 7.852, 6.989], [10.364, 5.351, 6.621], [8.543, 8.26, 6.458], [1.026, 4.237, 6.764], [8.408, 2.617, 15.177], [8.238, 1.099, 14.682], [4.233, 2.712, 5.239], [6.334, 1.289, 10.52], [5.255, 3.833, 5.854], [6.219, 5.76, 19.43], [7.381, 1.001, 25.192], [7.608, 2.745, 21.087], [7.384, 4.5, 25.202], [2.13, 0.999, 25.192], [1.148, 1.053, 21.632], [3.425, 9.741, 24.823], [6.211, 1.152, 21.624], [7.304, 6.207, 21.141], [10.151, 2.748, 23.432], [8.576, 7.651, 20.58], [4.977, 0.435, 18.078], [9.961, 3.153, 15.188], [9.823, 8.0, 25.244], [7.429, 6.247, 23.24], [7.34, 3.986, 18.138], [6.241, 4.808, 16.738], [7.426, 9.75, 23.234], [10.176, 4.506, 19.472], [5.714, 10.031, 14.512], [3.732, 4.019, 18.243], [6.276, 7.938, 21.616], [7.43, 2.757, 23.238], [0.923, 2.825, 19.549], [10.114, 1.011, 19.196], [2.178, 6.245, 23.24], [3.428, 2.744, 24.826], [7.382, 8.002, 25.193], [8.012, 9.596, 21.169], [8.652, 5.503, 18.28], [8.677, 9.747, 24.818], [4.898, 9.743, 23.432], [0.764, 0.998, 23.718], [8.678, 2.746, 24.822], [3.696, 2.104, 20.18], [8.678, 6.247, 24.825], [3.427, 6.242, 24.827], [0.763, 7.997, 23.719], [4.571, 7.994, 25.25], [5.064, 0.57, 20.055], [4.576, 4.493, 25.252], [0.873, 6.216, 19.324], [6.012, 7.995, 23.722], [5.378, 1.978, 13.152], [4.9, 6.245, 23.439], [4.677, 4.45, 19.943], [2.13, 7.994, 25.195], [0.767, 4.498, 23.722], [8.626, 4.6, 20.931], [1.736, 9.79, 20.87], [9.822, 0.995, 25.243], [10.149, 9.749, 23.427], [8.859, 2.832, 19.149], [4.57, 0.989, 25.245], [2.18, 2.754, 23.239], [3.636, 5.507, 14.659], [0.809, 4.556, 21.477], [3.751, 9.642, 20.444], [2.072, 6.175, 21.026], [6.017, 4.497, 23.726], [6.116, 4.437, 21.643], [2.086, 2.825, 21.161], [3.995, 7.519, 17.023], [4.903, 2.747, 23.439], [2.176, 9.745, 23.236], [9.826, 4.496, 25.246], [6.012, 0.995, 23.72], [1.278, 7.942, 21.559], [4.148, 0.705, 14.163], [2.133, 4.497, 25.2], [6.744, 9.838, 19.691], [10.15, 6.247, 23.436], [7.7, 3.795, 14.318], [8.27, 5.085, 12.447], [0.294, 4.393, 17.461], [1.93, 7.547, 12.289], [7.007, 10.562, 16.813], [9.72, 7.895, 16.192], [7.749, 2.577, 16.678], [4.496, 2.888, 11.274], [6.504, 6.324, 14.237], [0.762, 2.188, 11.109], [6.227, 2.939, 19.512], [9.03, 10.422, 17.968], [7.837, 6.403, 15.984], [8.733, 1.067, 20.974], [3.611, 6.353, 19.737], [2.521, 5.773, 17.253], [9.54, 8.141, 18.535], [2.988, 1.843, 17.728], [1.479, 6.806, 15.296], [2.885, 9.496, 13.925], [5.178, 7.948, 18.88], [5.317, 4.927, 12.134], [4.588, 7.674, 14.713], [1.551, 4.975, 13.77], [5.324, 4.032, 14.753], [7.06, 8.223, 17.26], [1.122, 10.158, 12.018], [0.28, 8.735, 13.946], [7.243, 10.959, 12.684], [3.303, 4.467, 21.374]]}, "notes_on_the_results": {"known_limit": "Where our DFT code holds a lanthanide's 4f shell in the core, it uses pslibrary's PAW files with an added f projector. That projector was set by agreement with VASP, so a repeat in VASP isn't wholly independent. "}, "run_times": ["melt and quench of 2 cells with the learned potential PET-MAD, 64 runs (174 atoms): 2,315 to 6,805 s each on 4 vCPUs (AMD EPYC, Intel Xeon).", "r²SCAN relaxation in our DFT code, 128 runs (174 atoms): 188 to 1,014 s each on 16 vCPUs (AMD EPYC, Intel Xeon).", "HSE06 single point in our DFT code, 4 runs (174 atoms): 614 to 946 s each on 16 vCPUs (AMD EPYC, Intel Xeon)."]}